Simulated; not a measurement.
{"formula": "Cu4NiSi2S7", "space_group": "P1", "property": "relaxed structure and formation energy", "method": {"name": "r²SCAN", "program": "dft", "known_error": "On compounds other than oxides and halides in our tests, it missed measured formation enthalpies by 0.06 eV per atom and volumes by 1.6% on average. Its competing phases and elements may have used one too. Put on one zero, their energies agreed within 0.13 meV per atom in nine of ten, but about one magnetic run in fifty ended in another state."}, "notes": ["A learned potential took the relaxation's first steps, and DFT finished it. No distortion of lower symmetry was looked for, except any that an order of spins or orbitals brings, so the crystal may be unstable against one.", "The hull is built from a list of measured and predicted phases of these elements, in the same method. Most of those were relaxed by a learned potential and then loosely by DFT, which in a few left the potential's cell as it was.", "In our tests the cohesive energies of 22 transition metals missed by 0.4 eV per atom on average, and a compound carries its elements' errors in proportion.", "A label such as Cu1 counts that element's sites, in the structure's order.", "Its gap is called direct or indirect in the zone of the magnetic cell, which is twice as large as the crystal's primitive cell and folds its bands.", "r²SCAN can choose the wrong magnetic order, or give one to a crystal that really has none."], "caution": "Some of these results are doubtful; see the notes after them.", "structure": {"cell": {"a": 5.259, "b": 6.297, "c": 8.149, "alpha": 97.34, "beta": 91.12, "gamma": 114.22}, "sites": [["Cu", "1a", 0, 0, 0], ["Cu", "1a", 0.13, 0.2935, 0.4271], ["Cu", "1a", 0.4179, 0.8525, 0.2955], ["Cu", "1a", 0.5774, 0.1567, 0.7214], ["Ni", "1a", 0.3073, 0.6054, 0.8704], ["Si", "1a", 0.7184, 0.4239, 0.1436], ["Si", "1a", 0.8825, 0.7225, 0.5755], ["S", "1a", 0.0859, 0.7016, 0.0808], ["S", "1a", 0.2361, 0.0014, 0.507], ["S", "1a", 0.4003, 0.3008, 0.9424], ["S", "1a", 0.5589, 0.5693, 0.3618], ["S", "1a", 0.6937, 0.8561, 0.7685], ["S", "1a", 0.8019, 0.1437, 0.2093], ["S", "1a", 0.9748, 0.4462, 0.6494]], "relaxed_in": "r²SCAN", "before_relaxation": {"source": "a measured one from the Crystallography Open Database", "space_group": "C2", "cell": {"a": 11.551, "b": 5.313, "c": 8.165, "beta": 98.72}, "sites": [["Cu", "4c", 0.1409, 0, 0.436], ["Cu", "4c", 0.21, 0.487, 0.1395], ["Ni", "2a", 0, 0.981, 0], ["Si", "4c", 0.0745, 0.476, 0.7157], ["S", "2b", 0, 0.702, 0.5], ["S", "4c", 0.0627, 0.244, 0.2174], ["S", "4c", 0.138, 0.724, 0.9107], ["S", "4c", 0.2139, 0.257, 0.6503]]}}, "values": {"formation_energy_eV_per_atom": -0.553, "energy_above_hull_meV_per_atom": 4, "cohesive_energy_eV_per_atom": 4.14, "band_gap_eV": 0.21, "gap_is_direct": false, "least_direct_gap_eV": 0.27, "density_g_per_cm3": 4.05, "volume_Å3_per_atom": 17.38, "magnetic_order": "antiferromagnetic", "kind_of_order_is_decided_in_this_method": true, "net_moment_μB_per_formula_unit": 0.0, "dimensions_of_bonding": 3, "is_polar": true, "nearest_neighbours_Å": {"Si–S": 2.11, "Ni–S": 2.25, "Cu–S": 2.26}, "neighbours": {"Cu1, Cu2, Cu3 and Cu4": "4 S at 2.26 to 2.34 Å [CuS₄ tetrahedron, angles 104 to 114°]", "Ni": "4 S (2 at 2.25 and 2 at 2.30 Å) [NiS₄ tetrahedron, angles 105 to 126°]", "Si1 and Si2": "4 S at 2.11 to 2.23 Å [SiS₄ tetrahedron, angles 105 to 113°]", "S1, S3, S5 and S7": "1 Si at 2.13 to 2.14 Å, 1 Ni at 2.25 to 2.30 Å and 2 Cu at 2.26 to 2.30 Å", "S2 and S6": "1 Si at 2.11 Å and 3 Cu at 2.27 to 2.30 Å", "S4": "2 Si at 2.23 Å and 2 Cu at 2.31 and 2.34 Å"}, "shortest_distances_of_other_pairs_Å": {"Cu–Ni": 3.51, "Cu–Si": 3.53, "Cu–Cu": 3.53, "Ni–Si": 3.59, "Si–Si": 3.68}, "lowest_mixture_of_other_formulas": [{"formula": "Cu5Si2S7", "space_group": "C2", "share_of_atoms": 0.5, "formation_energy_eV_per_atom": -0.55, "structure_is_by_analogy": true}, {"formula": "Cu3SiS4", "space_group": "I-42m", "share_of_atoms": 0.286, "formation_energy_eV_per_atom": -0.536, "structure_is_from": "Alexandria"}, {"formula": "Ni2SiS4", "space_group": "Pnma", "share_of_atoms": 0.188, "formation_energy_eV_per_atom": -0.613, "structure_is_by_analogy": true}, {"formula": "Ni2Si", "space_group": "Pnma", "share_of_atoms": 0.027, "formation_energy_eV_per_atom": -0.529, "structure_is_from": "the Materials Project"}], "energy_above_that_mixture_meV_per_atom": 4}, "measured": ["Measured at an unlisted temperature, in space group C2: a = 11.551 Å, b = 5.313 Å, c = 8.165 Å and β = 98.72° (Schäfer et al., Materials Research Bulletin 15, 933, 1980; COD 1525208). The relaxed volume is 1.8% smaller. The relaxed crystal is less symmetric than the measured one: its cell's shape differs by strains of up to 1.2%, and its atoms are displaced by up to 0.17 Å.", "Measured on Cu4Si2NiS7 (C2): volume 17.69 Å³/atom (diffraction)."], "notes_on_the_results": {"notes": ["The crystal's relaxation began in space group C2 with 14 atoms in the primitive cell, and didn't keep that symmetry.", "Through their 4 S, Cu1 and Cu4 each share corners with 5 Cu (Cu–S–Cu 105 to 112°), 3 Ni and 4 Si. Through their 4 S, Cu2 and Cu3 each share corners with 6 Cu (Cu–S–Cu 99 to 112°), 1 Ni and 5 Si. Through its 4 S, Ni shares corners with 8 Cu and 4 Si. Through its 4 S, each Si shares corners with 9 Cu, 2 Ni and 1 Si (Si–S–Si 111°).", "The formation energy is relative to fcc Cu, ferromagnetic fcc Ni, diamond Si and orthorhombic S₈.", "The Cu₅Si₂S₇ in the mixture lies 8 meV per atom below a measured form, which is in space group Cc (COD 2107232).", "Another structure of this formula, a measured one (COD 1525208) in space group C2, lies 7 meV per atom above the crystal.", "The pattern of the opposed spins is in doubt, since the order that was lowest in rougher runs seems to lack a change of structure by which the ground state gained.", "Calculated moments can open a gap as narrow as this crystal's in one that is really a metal, as r²SCAN's do in TaSe₂, though a real gap may also be wider."]}, "run_times": {"relaxation_and_ground_state": ["r²SCAN single point (14 atoms, 50 k-points, spin-polarised): 56 s on 4 vCPUs (AMD EPYC).", "r²SCAN single point, 16 runs: from 11 s (14 atoms, 200 k-points, light settings) to 3.1 min (28 atoms, 200 k-points, spin-polarised) on 16 vCPUs (AMD EPYC), summing to 17 min.", "r²SCAN relaxation, 2 runs (spin-polarised): 59 s (14 atoms, 192 k-points, 7 steps) and 4.0 min (28 atoms, 96 k-points, 10 steps) on 16 vCPUs (AMD EPYC).", "r²SCAN single point with band energies, 2 runs (28 atoms, 200 k-points, spin-polarised): 2.8 min (bands at 37 k-points) and 4.7 min (bands at 185 k-points) on 16 vCPUs (AMD EPYC).", "Together these used 8.0 vCPU-hours."]}}